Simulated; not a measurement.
{"formula": "AcRuSiH", "space_group": "P4/nmm", "property": "Mössbauer parameters", "of": {"nucleus": "99Ru"}, "method": {"name": "r²SCAN", "program": "dft", "known_error": "In our tests its isomer shifts missed 11 measured ones by 0.06 mm/s on average, of a range of 1.9."}, "notes": ["The parameters are for atoms at rest. Velocities are for the γ ray of 89.4 keV. The coupling is eQVzz, for the excited level's tabulated quadrupole moment Q of +231 mb (Stone, IAEA, INDC(NDS)-0833, 2021).", "The isomer shift is against Ru metal, from the density at the nucleus by a straight line that is fitted to the measured shifts of 11 sites. Four of those are complex ions, which we calculated in salts of our own choice. We haven't compared this nucleus's calculated couplings with measured ones.", "The values leave out spin–orbit coupling."], "structure": {"origin_choice": 2, "cell": {"a": 4.266, "c": 8.123}, "sites": [["Ac", "2c", 0.25, 0.25, 0.3209], ["Ru", "2a", 0.75, 0.25, 0], ["Si", "2c", 0.25, 0.25, 0.8705], ["H", "2b", 0.75, 0.25, 0.5]], "relaxed_in": "r²SCAN", "starting_structure": "a calculated one from the Alexandria database"}, "values": {"sites": {"Ru": {"isomer_shift_mm_per_s": -0.31, "quadrupole_coupling_mm_per_s": 0.66, "Vzz_1e21_V_per_m2": 8.58, "asymmetry": 0, "Vzz_axis": "along c"}}}, "ground_state": {"method": "r²SCAN", "program": "dft", "energy_above_hull_meV_per_atom": 0, "magnetic_order": "none"}, "notes_on_the_results": {"notes": ["By Löwdin's projections, Ru's d orbitals hold 7.53 electrons, and dxy + dx²−y² − (dxz + dyz)/2 − dz² is −0.25, with z along the axis of Vzz. These counts move charge from anions to cations, so they compare only between sites with like neighbours, and to about 0.03 electron. A positive imbalance makes Vzz more positive, but uneven p orbitals, which aren't counted, often outweigh it."]}, "run_times": {"this_property": ["r²SCAN single point with electric field gradients (8 atoms, 2,700 k-points): 26 s on 16 vCPUs (Intel Xeon).", "r²SCAN single point with electric field gradients (8 atoms, 1,210 k-points): 34 s on 4 vCPUs (Intel Xeon).", "r²SCAN single point (8 atoms, 576 k-points): 27 s on 4 vCPUs (Intel Xeon).", "Together these used 11 vCPU-minutes."]}}